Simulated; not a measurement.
{"formula": "Y5Zr3N8", "space_group": "R-3m", "property": "surface energy and work function", "of": {"face": "(0 0 0 1)", "terminations": ["half a plane of Y, with 4 N at 1.47 Å beneath it as cut", "half a plane of Y, with 4 N at 1.46 Å beneath it as cut"]}, "method": {"name": "r²SCAN on a slab", "program": "dft", "known_error": "In our r²SCAN tests, work functions were 0.2 eV too low on average and up to 0.7 (37 faces of 16 crystals), and five elements' mean surface energies within 21% of measurement; compounds' are untested."}, "notes": ["The surface stress is rough: in our test on one face of a metal, it went from 0.8 to 1.9 N/m with the mesh and the thickness.", "The cut leaves half of one plane on each side, and a face that ends in a whole plane can have very different values.", "The cut breaks 30.7 Y–N (2.38 to 2.45 Å), 28.1 Y–Y (3.36 to 3.37 Å) and 23.0 Y–Zr (3.37 Å) bonds per nm², for the two new faces together.", "The slab's two sides differ, so its energy and stress are their means, and any pair of numbers is in the order of the terminations.", "The slab is bare and stoichiometric. A learned potential (PET-OMat) chose its cut and starting positions, from which r²SCAN relaxed it, with its middle held. A reconstruction may have been missed, and no other thickness was tried."], "structure": {"cell": {"a": 6.719, "c": 16.553}, "sites": [["Y", "3a", 0, 0, 0], ["Y", "3b", 0, 0, 0.5], ["Y", "9d", 0.5, 0, 0.5], ["Zr", "9e", 0.5, 0, 0], ["N", "6c", 0, 0, 0.2561], ["N", "18h", 0.1618, 0.8382, 0.5882]], "relaxed_in": "r²SCAN", "starting_structure": "a calculated one from the Alexandria database", "slab": {"atoms": 32, "thickness_A": 11.0, "surface_cell": {"a": 6.72, "b": 6.72, "gamma": 120.0}}}, "values": {"mean_surface_energy_J_per_m2": 2.46, "work_function_eV": [3.47, 3.56], "mean_tensile_surface_stress_averaged_over_directions_N_per_m": 1.3, "outer_atoms_move_out_from_slab_middle_A": [{"Y": -0.2}, {"Y": -0.18}]}, "ground_state": {"method": "r²SCAN", "program": "dft", "energy_above_hull_meV_per_atom": 4, "magnetic_order": "none"}, "run_times": {"this_property": ["The learned potential PET-OMat, first guess at the structure, which DFT may not use (16 atoms): 12 s on 4 vCPUs (AMD EPYC).", "The learned potential PET-OMat, screening and relaxations of candidate slabs, 3 runs (at most 112 atoms): from 30 s (1 face) to 2.8 min (13 faces) on 16 vCPUs, summing to 3.9 min.", "r²SCAN relaxation in a fixed cell (48 atoms, 36 k-points, cell with vacuum, 7 steps): 76 s on 16 vCPUs (AMD EPYC).", "r²SCAN single point (48 atoms, 81 k-points, cell with vacuum): 5 s on one H100 GPU.", "r²SCAN single point (16 atoms, 1,134 k-points): 96 s on 4 vCPUs (AMD EPYC 9R45).", "r²SCAN relaxation in a fixed cell, 2 runs (32 atoms, 36 k-points, cell with vacuum): 43 s (5 steps) and 78 s (6 steps) on 16 vCPUs (AMD EPYC).", "r²SCAN single point, 4 runs: from 26 s (16 atoms, 972 k-points) to 84 s (32 atoms, 81 k-points, cell with vacuum) on 16 vCPUs (AMD EPYC), summing to 3.4 min.", "Together these used 2.9 vCPU-hours and 5 s of an H100.", "These runs were for 3 cuts of its faces together."]}}